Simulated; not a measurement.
{"material": "Al₀.₁₈₇₅Ga₀.₈₁₂₅N/Al₀.₃₇₅Ga₀.₆₂₅N on AlN(0001)", "family": "junctions of wurtzite nitrides and oxides", "design": {"substrate": "AlN", "face": "0001", "first": "Al0.1875Ga0.8125N", "second": "Al0.375Ga0.625N"}, "junction": "Al₀.₁₈₇₅Ga₀.₈₁₂₅N/Al₀.₃₇₅Ga₀.₆₂₅N on AlN(0001)", "substrate": "AlN", "face": "0001", "method": "VASP. Each layer is strained to the substrate's lattice and relaxed in r²SCAN+rVV10. Its band edges are HSE06's, plus the shift that spin–orbit coupling gives the valence edge in r²SCAN. A superlattice of the two, relaxed in r²SCAN, lines them up. An alloy's conduction edge is the centre of its lowest unfolded valley.", "check_against_measurements": {"summary": "Against ten measured wurtzite junctions, all with GaN or ZnO as one side, changes in the barrier for holes were worse than predicting none. That comes from ScAlN on GaN, which missed a second-hand value (Jin et al., 2020, as quoted by Lonergan et al., 2026) by 0.79 eV. Our DFT code gives the same barrier within 0.01, and the cause is unchecked. Scandium was left out of these rules after that was seen. The other nine missed by 0.07 on average, where their measured barriers average only 0.11 and none is over 0.25, so they miss the bar too. Of four barriers for electrons, two came out at about half the measured value, and one at over twice it. Larger barriers are unchecked, and the gaps weren't scored.", "properties": {"barrier for electrons": {"bar": "missed, with only four measured junctions against the six needed, which were 0.18 eV off on barriers that average 0.33", "least_change_taken_as_resolved": "0.35 eV"}, "barrier for holes": {"bar": "missed, with an error in a change of 0.25 eV, or 0.09 without one junction with scandium, where predicting no change has 0.17 and the bar is half of that", "least_change_taken_as_resolved": "0.35 eV"}}, "failed": {"barrier for holes, counting one junction with scandium, which was then left out of the family": "an error in a change of 0.25 eV, against a bar of 0.09 and 0.17 for predicting no change"}}, "limits": "The atoms are at rest and the interfaces abrupt. Each layer is taken as coherent and uniform, whether or not it could be grown so. This method's gaps are mostly too small, by up to about 0.3 eV in cubic III–V compounds, 0.5 in cubic II–VI ones and 0.9 in ZnO, so it can close a narrow gap that is really open. On this polar face the layers' polarisation gives them fields. The barriers are the steps at the interfaces, without those. An alloy's small cell can split its top valence bands without any strain, which lifts its valence edge. The small cell also mixes the valleys, so the conduction edge can lie 0.3 eV above the cell's lowest level, and is then uncertain by about 0.1. The line-up is the mean over two cuts of the alloy's cell, of which the first is shown.", "definition": "A barrier is the step in energy that a carrier meets in passing from the first layer into the second, as the mean of the superlattice's two interfaces. For electrons it is the second layer's conduction edge less the first's, and for holes the first layer's valence edge less the second's.", "barriers_eV": {"HSE06": {"electrons": 0.287, "holes": 0.154}, "HSE06 with spin–orbit coupling": {"electrons": 0.287, "holes": 0.153}}, "alignment_as_calculated": "of type I, with both carriers in the first layer, though its smaller barrier is near enough to zero for the method's error to change the type", "fields_along_0001_in_the_superlattices_layers_MV_per_cm": [-1.2, 1.5], "first_layer": {"material": "Al0.1875Ga0.8125N", "cell": "one special quasirandom structure of 32 atoms", "unstrained_a_by_Vegards_law_A": 3.167, "mean_strain_in_plane_percent": -2.05, "strain_along_growth_axis_percent": 1.1, "mean_tensile_stress_in_plane_GPa": -9.9, "mean_bond_lengths_A": {"Al–N": 1.876, "Ga–N": 1.926}, "band_gap_eV": {"HSE06": 3.694, "HSE06 with spin–orbit coupling": 3.693}, "HSE06_valleys_above_conduction_edge_eV": {"Γ": [0.0], "U": [1.72, 1.75, 1.72], "K": [2.28], "M": [2.92, 2.97, 2.92]}, "r2SCAN_splitting_of_top_two_valence_bands_by_strain_and_the_cells_low_symmetry_eV": 0.01, "structure_before_relaxing": {"cell_A": [[6.204, 0.0, 0.0], [-3.102, 5.373, 0.0], [0.0, 0.0, 10.413]], "symbols": ["Al", "N", "Ga", "N", "Ga", "N", "Ga", "N", "Ga", "N", "Ga", "N", "Ga", "N", "Ga", "N", "Al", "N", "Ga", "N", "Ga", "N", "Ga", "N", "Ga", "N", "Al", "N", "Ga", "N", "Ga", "N"], "positions_A": [[-0.0, 1.791, 1.302], [-0.0, 1.791, 3.254], [1.551, 0.895, 3.905], [1.551, 0.895, 0.651], [-0.0, 1.791, 6.508], [-0.0, 1.791, 8.46], [1.551, 0.895, 9.111], [1.551, 0.895, 5.857], [-1.551, 4.477, 1.302], [-1.551, 4.477, 3.254], [-0.0, 3.582, 3.905], [-0.0, 3.582, 0.651], [-1.551, 4.477, 6.508], [-1.551, 4.477, 8.46], [-0.0, 3.582, 9.111], [-0.0, 3.582, 5.857], [3.102, 1.791, 1.302], [3.102, 1.791, 3.254], [4.653, 0.895, 3.905], [4.653, 0.895, 0.651], [3.102, 1.791, 6.508], [3.102, 1.791, 8.46], [4.653, 0.895, 9.111], [4.653, 0.895, 5.857], [1.551, 4.477, 1.302], [1.551, 4.477, 3.254], [3.102, 3.582, 3.905], [3.102, 3.582, 0.651], [1.551, 4.477, 6.508], [1.551, 4.477, 8.46], [3.102, 3.582, 9.111], [3.102, 3.582, 5.857]]}, "structure_after_relaxing": {"cell_A": [[6.204, 0.0, 0.0], [-3.102, 5.373, 0.0], [0.0, 0.0, 10.397]], "symbols": ["Al", "N", "Ga", "N", "Ga", "N", "Ga", "N", "Ga", "N", "Ga", "N", "Ga", "N", "Ga", "N", "Al", "N", "Ga", "N", "Ga", "N", "Ga", "N", "Ga", "N", "Al", "N", "Ga", "N", "Ga", "N"], "positions_A": [[-0.0, 1.789, 1.3], [-0.0, 1.792, 3.18], [1.552, 0.903, 3.887], [1.554, 0.933, 0.688], [0.0, 1.788, 6.511], [-0.0, 1.788, 8.449], [1.553, 0.898, 9.13], [1.551, 0.898, 5.828], [-1.553, 4.476, 1.319], [-1.584, 4.458, 3.262], [-0.0, 3.575, 3.899], [0.0, 3.545, 0.663], [-1.558, 4.475, 6.495], [-1.553, 4.481, 8.443], [-0.0, 3.583, 9.116], [0.0, 3.579, 5.839], [3.102, 1.792, 1.312], [3.102, 1.831, 3.203], [4.652, 0.903, 3.887], [4.65, 0.933, 0.688], [3.102, 1.796, 6.498], [3.102, 1.791, 8.438], [4.651, 0.898, 9.13], [4.653, 0.898, 5.828], [1.553, 4.476, 1.319], [1.585, 4.458, 3.262], [3.102, 3.574, 3.89], [3.102, 3.542, 0.659], [1.558, 4.475, 6.495], [1.553, 4.481, 8.443], [3.102, 3.58, 9.119], [3.102, 3.579, 5.778]]}}, "second_layer": {"material": "Al0.375Ga0.625N", "cell": "one special quasirandom structure of 32 atoms", "unstrained_a_by_Vegards_law_A": 3.152, "mean_strain_in_plane_percent": -1.59, "strain_along_growth_axis_percent": 0.94, "mean_tensile_stress_in_plane_GPa": -7.6, "mean_bond_lengths_A": {"Al–N": 1.88, "Ga–N": 1.929}, "band_gap_eV": {"HSE06": 4.134, "HSE06 with spin–orbit coupling": 4.133}, "HSE06_valleys_above_conduction_edge_eV": {"Γ": [0.0], "U": [1.5, 1.5, 1.51], "K": [1.95], "M": [2.58, 2.58, 2.59]}, "r2SCAN_splitting_of_top_two_valence_bands_by_strain_and_the_cells_low_symmetry_eV": 0.017, "structure_before_relaxing": {"cell_A": [[6.204, 0.0, 0.0], [-3.102, 5.373, 0.0], [0.0, 0.0, 10.302]], "symbols": ["Al", "N", "Ga", "N", "Ga", "N", "Al", "N", "Ga", "N", "Al", "N", "Ga", "N", "Ga", "N", "Ga", "N", "Ga", "N", "Ga", "N", "Al", "N", "Ga", "N", "Ga", "N", "Al", "N", "Al", "N"], "positions_A": [[-0.0, 1.791, 1.288], [-0.0, 1.791, 3.219], [1.551, 0.895, 3.863], [1.551, 0.895, 0.644], [-0.0, 1.791, 6.439], [-0.0, 1.791, 8.371], [1.551, 0.895, 9.015], [1.551, 0.895, 5.795], [-1.551, 4.477, 1.288], [-1.551, 4.477, 3.219], [-0.0, 3.582, 3.863], [-0.0, 3.582, 0.644], [-1.551, 4.477, 6.439], [-1.551, 4.477, 8.371], [-0.0, 3.582, 9.015], [-0.0, 3.582, 5.795], [3.102, 1.791, 1.288], [3.102, 1.791, 3.219], [4.653, 0.895, 3.863], [4.653, 0.895, 0.644], [3.102, 1.791, 6.439], [3.102, 1.791, 8.371], [4.653, 0.895, 9.015], [4.653, 0.895, 5.795], [1.551, 4.477, 1.288], [1.551, 4.477, 3.219], [3.102, 3.582, 3.863], [3.102, 3.582, 0.644], [1.551, 4.477, 6.439], [1.551, 4.477, 8.371], [3.102, 3.582, 9.015], [3.102, 3.582, 5.795]]}, "structure_after_relaxing": {"cell_A": [[6.204, 0.0, 0.0], [-3.102, 5.373, 0.0], [0.0, 0.0, 10.3]], "symbols": ["Al", "N", "Ga", "N", "Ga", "N", "Al", "N", "Ga", "N", "Al", "N", "Ga", "N", "Ga", "N", "Ga", "N", "Ga", "N", "Ga", "N", "Al", "N", "Ga", "N", "Ga", "N", "Al", "N", "Al", "N"], "positions_A": [[-0.002, 1.787, 1.276], [-0.003, 1.83, 3.174], [1.545, 0.9, 3.856], [1.513, 0.913, 0.612], [-0.001, 1.796, 6.455], [0.001, 1.753, 8.398], [1.548, 0.896, 9.023], [1.553, 0.899, 5.792], [-1.556, 4.478, 1.284], [-1.52, 4.456, 3.233], [0.002, 3.575, 3.859], [0.002, 3.544, 0.656], [-1.544, 4.475, 6.453], [-1.58, 4.498, 8.402], [0.006, 3.583, 9.019], [0.035, 3.598, 5.761], [3.104, 1.792, 1.258], [3.105, 1.794, 3.199], [4.658, 0.897, 3.867], [4.69, 0.911, 0.602], [3.104, 1.788, 6.479], [3.101, 1.787, 8.437], [4.657, 0.889, 9.01], [4.652, 0.859, 5.815], [1.554, 4.48, 1.285], [1.519, 4.459, 3.228], [3.099, 3.582, 3.881], [3.099, 3.588, 0.578], [1.545, 4.476, 6.447], [1.58, 4.498, 8.344], [3.096, 3.587, 8.996], [3.069, 3.597, 5.827]]}}, "superlattice_before_relaxing": {"cell_A": [[6.204, 0.0, 0.0], [-3.102, 5.373, 0.0], [0.0, 0.0, 31.047]], "symbols": ["Al", "N", "Ga", "N", "Ga", "N", "Ga", "N", "Ga", "N", "Ga", "N", "Ga", "N", "Ga", "N", "Al", "N", "Ga", "N", "Ga", "N", "Ga", "N", "Ga", "N", "Al", "N", "Ga", "N", "Ga", "N", "Al", "N", "Ga", "N", "Ga", "N", "Ga", "N", "Al", "N", "Ga", "N", "Ga", "N", "Al", "N", "Al", "N", "Ga", "N", "Ga", "N", "Al", "N", "Ga", "N", "Al", "N", "Ga", "N", "Ga", "N", "Ga", "N", "Ga", "N", "Ga", "N", "Al", "N", "Ga", "N", "Ga", "N", "Al", "N", "Al", "N", "Al", "N", "Ga", "N", "Ga", "N", "Al", "N", "Ga", "N", "Ga", "N", "Ga", "N", "Ga", "N"], "positions_A": [[-0.0, 1.789, 1.3], [-0.0, 1.792, 3.18], [1.552, 0.903, 3.887], [1.554, 0.933, 0.688], [0.0, 1.788, 6.511], [-0.0, 1.788, 8.449], [1.553, 0.898, 9.13], [1.551, 0.898, 5.828], [-1.553, 4.476, 1.319], [-1.584, 4.458, 3.262], [-0.0, 3.575, 3.899], [0.0, 3.545, 0.663], [-1.558, 4.475, 6.495], [-1.553, 4.481, 8.443], [-0.0, 3.583, 9.116], [0.0, 3.579, 5.839], [3.102, 1.792, 1.312], [3.102, 1.831, 3.203], [4.652, 0.903, 3.887], [4.65, 0.933, 0.688], [3.102, 1.796, 6.498], [3.102, 1.791, 8.438], [4.651, 0.898, 9.13], [4.653, 0.898, 5.828], [1.553, 4.476, 1.319], [1.585, 4.458, 3.262], [3.102, 3.574, 3.89], [3.102, 3.542, 0.659], [1.558, 4.475, 6.495], [1.553, 4.481, 8.443], [3.102, 3.58, 9.119], [3.102, 3.579, 5.778], [-0.0, 1.789, 11.697], [-0.0, 1.792, 13.578], [1.552, 0.903, 14.284], [1.554, 0.933, 11.086], [-1.553, 4.476, 11.717], [-1.584, 4.458, 13.659], [-0.0, 3.575, 14.297], [0.0, 3.545, 11.061], [3.102, 1.792, 11.71], [3.102, 1.831, 13.6], [4.652, 0.903, 14.284], [4.65, 0.933, 11.086], [1.553, 4.476, 11.717], [1.585, 4.458, 13.659], [3.102, 3.574, 14.287], [3.102, 3.542, 11.056], [-0.002, 1.787, 16.872], [-0.003, 1.83, 18.77], [1.545, 0.9, 19.452], [1.513, 0.913, 16.208], [-0.001, 1.796, 22.051], [0.001, 1.753, 23.994], [1.548, 0.896, 24.619], [1.553, 0.899, 21.388], [-1.556, 4.478, 16.88], [-1.52, 4.456, 18.83], [0.002, 3.575, 19.455], [0.002, 3.544, 16.252], [-1.544, 4.475, 22.049], [-1.58, 4.498, 23.998], [0.006, 3.583, 24.615], [0.035, 3.598, 21.357], [3.104, 1.792, 16.854], [3.105, 1.794, 18.795], [4.658, 0.897, 19.463], [4.69, 0.911, 16.198], [3.104, 1.788, 22.075], [3.101, 1.787, 24.033], [4.657, 0.889, 24.606], [4.652, 0.859, 21.411], [1.554, 4.48, 16.882], [1.519, 4.459, 18.824], [3.099, 3.582, 19.477], [3.099, 3.588, 16.174], [1.545, 4.476, 22.043], [1.58, 4.498, 23.94], [3.096, 3.587, 24.592], [3.069, 3.597, 21.423], [-0.002, 1.787, 27.172], [-0.003, 1.83, 29.07], [1.545, 0.9, 29.752], [1.513, 0.913, 26.509], [-1.556, 4.478, 27.18], [-1.52, 4.456, 29.13], [0.002, 3.575, 29.755], [0.002, 3.544, 26.552], [3.104, 1.792, 27.154], [3.105, 1.794, 29.095], [4.658, 0.897, 29.764], [4.69, 0.911, 26.498], [1.554, 4.48, 27.182], [1.519, 4.459, 29.124], [3.099, 3.582, 29.778], [3.099, 3.588, 26.475]]}, "superlattice_after_relaxing": {"cell_A": [[6.204, 0.0, 0.0], [-3.102, 5.373, 0.0], [0.0, 0.0, 31.047]], "symbols": ["Al", "N", "Ga", "N", "Ga", "N", "Ga", "N", "Ga", "N", "Ga", "N", "Ga", "N", "Ga", "N", "Al", "N", "Ga", "N", "Ga", "N", "Ga", "N", "Ga", "N", "Al", "N", "Ga", "N", "Ga", "N", "Al", "N", "Ga", "N", "Ga", "N", "Ga", "N", "Al", "N", "Ga", "N", "Ga", "N", "Al", "N", "Al", "N", "Ga", "N", "Ga", "N", "Al", "N", "Ga", "N", "Al", "N", "Ga", "N", "Ga", "N", "Ga", "N", "Ga", "N", "Ga", "N", "Al", "N", "Ga", "N", "Ga", "N", "Al", "N", "Al", "N", "Al", "N", "Ga", "N", "Ga", "N", "Al", "N", "Ga", "N", "Ga", "N", "Ga", "N", "Ga", "N"], "positions_A": [[-0.0, 1.795, 1.292], [-0.0, 1.794, 3.172], [1.55, 0.901, 3.875], [1.551, 0.934, 0.689], [-0.0, 1.788, 6.503], [-0.0, 1.788, 8.443], [1.554, 0.897, 9.119], [1.549, 0.897, 5.819], [-1.545, 4.47, 1.303], [-1.582, 4.456, 3.249], [-0.0, 3.575, 3.893], [-0.001, 3.538, 0.605], [-1.56, 4.475, 6.486], [-1.554, 4.48, 8.436], [-0.0, 3.583, 9.108], [-0.0, 3.579, 5.833], [3.101, 1.79, 1.31], [3.102, 1.83, 3.198], [4.653, 0.901, 3.875], [4.651, 0.934, 0.691], [3.102, 1.797, 6.484], [3.102, 1.791, 8.427], [4.65, 0.897, 9.119], [4.654, 0.897, 5.818], [1.544, 4.47, 1.304], [1.581, 4.456, 3.249], [3.102, 3.574, 3.876], [3.102, 3.539, 0.667], [1.559, 4.475, 6.486], [1.554, 4.48, 8.436], [3.102, 3.579, 9.112], [3.102, 3.58, 5.766], [0.0, 1.788, 11.685], [0.0, 1.789, 13.565], [1.547, 0.903, 14.285], [1.555, 0.933, 11.077], [-1.552, 4.477, 11.709], [-1.583, 4.459, 13.656], [-0.0, 3.57, 14.288], [-0.0, 3.545, 11.055], [3.102, 1.789, 11.705], [3.102, 1.827, 13.6], [4.657, 0.903, 14.283], [4.649, 0.933, 11.077], [1.552, 4.476, 11.71], [1.583, 4.458, 13.656], [3.102, 3.574, 14.274], [3.102, 3.54, 11.054], [-0.001, 1.794, 16.885], [-0.002, 1.832, 18.779], [1.546, 0.899, 19.458], [1.514, 0.916, 16.238], [-0.0, 1.797, 22.058], [0.001, 1.756, 24.001], [1.547, 0.898, 24.627], [1.553, 0.899, 21.395], [-1.554, 4.47, 16.875], [-1.52, 4.454, 18.829], [0.003, 3.578, 19.462], [-0.0, 3.538, 16.232], [-1.543, 4.476, 22.059], [-1.58, 4.499, 24.008], [0.006, 3.584, 24.629], [0.036, 3.601, 21.364], [3.104, 1.797, 16.87], [3.105, 1.796, 18.807], [4.659, 0.895, 19.468], [4.691, 0.916, 16.234], [3.104, 1.789, 22.083], [3.102, 1.789, 24.041], [4.657, 0.89, 24.615], [4.653, 0.859, 21.417], [1.555, 4.472, 16.871], [1.52, 4.457, 18.82], [3.099, 3.585, 19.486], [3.103, 3.58, 16.159], [1.546, 4.477, 22.053], [1.58, 4.499, 23.949], [3.095, 3.589, 24.604], [3.069, 3.599, 21.431], [-0.002, 1.786, 27.18], [-0.002, 1.827, 29.075], [1.544, 0.904, 29.781], [1.513, 0.915, 26.513], [-1.556, 4.483, 27.193], [-1.52, 4.463, 29.141], [-0.001, 3.572, 29.759], [0.002, 3.547, 26.566], [3.103, 1.791, 27.163], [3.102, 1.789, 29.1], [4.658, 0.904, 29.785], [4.691, 0.912, 26.505], [1.555, 4.485, 27.2], [1.519, 4.464, 29.145], [3.102, 3.579, 29.781], [3.098, 3.591, 26.487]]}, "run_times": ["r²SCAN+rVV10 relaxation of a strained layer in VASP, 2 runs (32 atoms): 836 to 1,366 s each on 16 vCPUs (AMD EPYC).", "r²SCAN and HSE06 levels of a strained layer in VASP, 2 runs (32 atoms): 1,508 to 1,935 s each on 16 vCPUs (AMD EPYC, Intel Xeon).", "r²SCAN levels of a strained layer, without and with spin–orbit coupling, in VASP, 2 runs (32 atoms): 513 to 1,033 s each on 16 vCPUs (AMD EPYC).", "r²SCAN relaxation of the superlattice in VASP, 2 runs (96 atoms): 1,285 to 3,755 s each on 60 vCPUs (AMD EPYC)."]}